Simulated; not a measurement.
{"formula": "Sr2CaWO6", "space_group": "I4/m", "property": "point defect", "of": {"defect": "Gd on Ca's site"}, "method": {"name": "HSE06 supercell at one k-point, with the atoms held where r²SCAN left them after a search in PBEsol, and corrected for its size, with the 4f electrons of Gd held in the core, as many as Gd³⁺ has", "program": "VASP 6.6.1, with our DFT code for the band gap and the permittivities, and pydefect 0.10.1 for the correction", "known_error": "This sort of defect wasn't checked systematically, but donors' levels deeper than 0.1 eV were 0.3 eV from measured ones on average, and anion vacancies' 0.5 eV; any level at which the 4f shell of Gd gains or loses an electron is missing, and so is any charge that needs one."}, "notes": ["Charges from +1 to −1 were calculated, in a supercell of 60 atoms whose images lie 10.0 Å apart. There, at one mean-value k-point, away from Γ, VASP relaxed ten defect structures with PBEsol, and then, with r²SCAN, the best at each charge that the defect held. A relaxation stops, often at its first step in the second functional, once it is predicted to gain under 4 meV more in the first or 8 meV in the second, and that gain is counted. One that runs out of steps may have up to 50 meV left. The size correction (after Kumagai and Oba) uses a static permittivity of 18 to 32 by axis.", "Only the nearest neighbours are listed, so longer bonds may be left out.", "In such a compound of W, HSE06's gap may be too wide as well as too narrow, and the levels' depths err with it.", "The remaining notes are on the crystal's structure and ground state.", "A real form can lie above another if it is made at high pressure or temperature. DFT can also misrank two forms, as r²SCAN puts rutile above anatase, and hcp Co above bcc.", "In a wide-gap oxide of Ti, V, Nb, Ta, Mo or W, the gap in r²SCAN is typically 0 to 15% below the measured edge of absorption, by our tests."], "caution": "Some of these results are doubtful; see the notes after them.", "structure": {"cell": {"a": 5.754, "c": 8.355}, "sites": [["Sr", "4d", 0, 0.5, 0.25], ["Ca", "2a", 0, 0, 0], ["W", "2b", 0, 0, 0.5], ["O", "4e", 0, 0, 0.2694], ["O", "8h", 0.2091, 0.3366, 0]], "relaxed_in": "r²SCAN", "starting_structure": "a calculated one from the Materials Project"}, "values": {"host_band_gap_eV": 4.53, "stable_charges": null, "transition_levels": [{"charges": "+1/0", "above_valence_band_eV": null, "below_conduction_band_eV": null}]}, "ground_state": {"method": "r²SCAN", "program": "our DFT code", "energy_above_hull_meV_per_atom": 17, "magnetic_order": "none"}, "notes_on_the_results": {"notes": ["The perfect crystal gains by a distortion that a defect or a carrier set off in another calculation, so it is probably unstable at 0 K, and these numbers are for the undistorted form.", "VASP then ran HSE06 on two of the defect's structures and on the perfect cell, with the atoms held. Those are the states that were stable in r²SCAN or might become so, and the hybrid hasn't tested any other charge. The valence-band top is the perfect cell's highest level, moved by r²SCAN's step from its k-point to the true top, and the gap of 4.5 eV is HSE06's by our DFT code. These values leave out spin–orbit coupling, which narrows the ground state's gap by 0.03 eV.", "The study in r²SCAN has these doubts. An electron traps itself beside it by 0.50 eV, and in the perfect crystal by 0.69 eV, so the defect hardly binds it, and the energy and levels at a charge of 0 aren't counted. The hybrid ran only on its structures, so a level beside a charge of 0 isn't settled here either.", "As the Fermi level rises through the gap, the defect's charge seems to go from +1 to 0. (+1/0) isn't settled: at a charge of 0, the study in r²SCAN, with self-interaction taken out, traps its electron, and the hybrid binds it less than that study does, and by under 0.6 eV if at all, on a structure from that study. It isn't known whether the defect can turn negative.", "Counting from the valence-band top, the study from r²SCAN's energies, in the same gap, has (+1/0) at 4.03 eV. That study's energy at a charge of 0 isn't plain r²SCAN's, whose self-interaction tends to spread a carrier. The trapped electron's energy is taken from its orbital, as calculated in the same structure without that carrier. Not all of that study's levels are settled.", "At a charge of +1, it has 6 O at 2.25 Å, where Ca had 6 O at 2.25 to 2.28 Å.", "With self-interaction taken out, the study in r²SCAN traps an electron 0.50 eV from the conduction-band bottom, at a charge of 0. Methods can differ by half an eV or more on such a carrier, even on one structure.", "The 4f electrons of Gd are held in the core, so any band edge, level or trapping that they would bring is left out. At a charge of −1 the extra electrons spread widely from each of the search's usual starting structures that settled in PBEsol, whose conduction band lies too low. A DX centre isn't ruled out.", "These further numbers aren't settled. A state at a charge of 0 isn't counted, since a carrier is bound less than in r²SCAN with its self-interaction taken out. If it is counted, then by HSE06's own states, at +1 and 0, (+1/0) lies 0.23 eV below the conduction-band bottom.", "No starting structure put a second electron into the first one's distortion, so a state with two may lie lower than any here, which would deepen its level or add one.", "The remaining notes are on the crystal's structure and ground state.", "The crystal lies 17 meV per atom above another structure of this formula, a measured one (COD 2104688) in space group P2_1/c."]}, "run_times": {"this_property": ["Our DFT code, HSE06 single point with band energies (10 atoms, 4×4×4 k-mesh, bands at 3 k-points): 25 s on 16 vCPUs (AMD EPYC).", "Our DFT code, r²SCAN single point with band energies (10 atoms, 5×5×5 k-mesh, bands at 4 k-points): 8 s on 4 vCPUs (AMD EPYC).", "Our DFT code, r²SCAN DFPT Γ-point phonons, permittivity and Born charges with their ground state (10 atoms, 4×4×4 k-mesh, further k-points of its own for the field's response): 13 s on 16 vCPUs (AMD EPYC).", "pydefect, finite-size charge corrections, 17 runs: 2 s each on 4 vCPUs, summing to 34 s.", "Its runs, timed or not, include those on the perfect crystal, and the semilocal search for the defect's structures."]}}